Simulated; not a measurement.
{"formula": "Ba2Pt4In3Sn", "space_group": "P-4m2", "property": "Mössbauer parameters", "of": {"nucleus": "119Sn"}, "method": {"name": "r²SCAN", "program": "dft", "known_error": "In our tests its isomer shifts missed 27 measured ones by 0.12 mm/s on average, and its splittings were typically a quarter off, and too large for tin(II)."}, "notes": ["The parameters are for atoms at rest. Velocities are for the γ ray of 23.87 keV. The splitting has the sign of eQVzz, for the excited level's tabulated quadrupole moment Q of −132 mb (Stone, IAEA, INDC(NDS)-0833, 2021).", "The isomer shift is against CaSnO₃ or SnO₂, from the density at the nucleus by a straight line that is fitted to the measured shifts of 27 sites. How well it ranks similar crystals hasn't been tested.", "Spin–orbit coupling is left out, which can move the gradients at and beside Pt, In and Sn. In our tests it moved some heavy elements' by next to nothing, and Bi's in Bi₂Se₃ by over half."], "values": {"sites": {"Sn": {"isomer_shift_mm_per_s": 1.84, "quadrupole_splitting_mm_per_s": 0.32, "Vzz_1e21_V_per_m2": -3.83, "asymmetry": 0, "Vzz_axis": "along c"}}}, "structure": {"cell": {"a": 4.829, "c": 10.506}, "sites": [["Ba", "2g", 0, 0.5, 0.2368], ["Pt", "1a", 0, 0, 0], ["Pt", "1b", 0.5, 0.5, 0], ["Pt", "2g", 0, 0.5, 0.6216], ["In", "1c", 0.5, 0.5, 0.5], ["In", "2g", 0, 0.5, 0.88], ["Sn", "1d", 0, 0, 0.5]], "relaxed_in": "r²SCAN", "starting_structure": "a calculated one from the Alexandria database"}, "ground_state": {"method": "r²SCAN", "program": "dft", "energy_above_hull_meV_per_atom": 9, "magnetic_order": "none"}, "notes_on_the_results": {"notes": ["By Löwdin's projections, Sn's valence shell holds 1.39 s and 2.62 p electrons, of which the p orbital along the axis of Vzz holds 0.92 electrons, and the two across it 0.85 each on average. These counts move charge from anions to cations, so they compare only between sites with like neighbours, and to about 0.03 electron. In our tests an imbalance of under 0.2 electron followed the gradient poorly. In a few test crystals an s electron was worth about +3.6 mm/s of shift, and a p electron −0.4."]}, "run_times": {"this_property": ["r²SCAN single point with electric field gradients, 2 runs (10 atoms): 19 s (768 k-points) and 29 s (1,620 k-points) on 16 vCPUs (AMD EPYC).", "r²SCAN single point (10 atoms, 384 k-points): 40 s on 4 vCPUs (AMD EPYC).", "Together these used 15 vCPU-minutes."]}}